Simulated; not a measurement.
{"formula": "DySBr", "space_group": "Pmmn", "property": "surface energy and band edges", "of": {"face": "(0 1 3)", "termination": "Br, with Dy at 1.73 Å, Br at 2.39 Å, 2 S at 3.34 Å, Dy at 4.12 Å and Br at 4.77 Å beneath it as cut"}, "method": {"name": "r²SCAN+rVV10 on a slab, with HSE06 for the band edges that are marked so", "program": "our DFT code", "known_error": "In our tests on ten faces, ionisation energies were on average 0.4 eV off in HSE06 and 0.8 in r²SCAN, and up to 1.1 and 1.7 too low (MgO), and seven faces' affinities 0.3 and 0.4 eV off on average, and up to 0.9 and 1.2; the surface energy is untested."}, "notes": ["Layers, chains or molecules can stay where the learned potential left them, with forces under the limit, so the outer atoms' moves are unsure.", "The cut isn't flat, but goes round some atoms.", "The cut breaks 2.8 Dy–S (2.71 Å) bonds per nm², for the two new faces together.", "The band edges leave out the 4f levels of Dy, which may really lie in the gap and set the ionisation energy or the affinity.", "The slab is bare and stoichiometric. A learned potential (PET-OMat) chose its cut and starting positions, from which r²SCAN+rVV10 relaxed it, with its middle held. A reconstruction may have been missed.", "The remaining notes are on the crystal's structure and ground state.", "Dy is calculated as trivalent, with its 4f electrons held in the core, so their moment and levels are left out. Its PAW file is pslibrary's, regenerated with an added f projector that was set by agreement with VASP.", "The gap in r²SCAN+rVV10 is usually too narrow, but the 4f levels that are left out, above all Pr's and Tb's, can really lie inside a wide gap, and make the real one narrower still."], "values": {"surface_energy_J_per_m2": 0.32, "ionisation_energy_eV": 6.94, "electron_affinity_eV": 3.8, "ionisation_energy_hse06_eV": 7.3, "electron_affinity_hse06_eV": 3.56, "gap_at_face_eV": 3.14, "tensile_surface_stress_averaged_over_directions_N_per_m": 0.3, "outer_atoms_move_out_from_slab_middle_A": {"Br": 0.02}}, "structure": {"origin_choice": 2, "cell": {"a": 4.049, "b": 5.351, "c": 7.995}, "sites": [["Dy", "2a", 0.25, 0.25, 0.1414], ["S", "2b", 0.25, 0.75, 0.0886], ["Br", "2b", 0.25, 0.75, 0.6163]], "relaxed_in": "r²SCAN+rVV10", "starting_structure": "a calculated one from the Materials Project", "slab": {"atoms": 48, "thickness_A": 19.1, "surface_cell": {"a": 4.05, "b": 17.93, "gamma": 90.0}}}, "ground_state": {"method": "r²SCAN+rVV10", "program": "our DFT code", "energy_above_hull_meV_per_atom": 0, "magnetic_order_without_4f_moments": "none"}, "notes_on_the_results": {"notes": ["Another cut of this face gives 0.3 J/m²."]}, "run_times": {"this_property": ["The learned potential PET-OMat, first guess at the structure, which DFT may not use (6 atoms): 9 s on 4 vCPUs (Intel Xeon).", "The learned potential PET-OMat, screening and relaxations of candidate slabs, 2 runs (at most 128 atoms): 76 s (1 face) and 2.7 min (13 faces) on 16 vCPUs (AMD EPYC).", "Our DFT code, r²SCAN+rVV10 relaxation in a fixed cell (12 atoms, 12 k-points, cell with vacuum, 4 steps): 18 s on 4 vCPUs (AMD EPYC).", "Our DFT code, r²SCAN+rVV10 relaxation in a fixed cell, 5 runs (cell with vacuum): from 11 s (18 atoms, 12 k-points, 4 steps) to 43 s (48 atoms, 4 k-points, 6 steps) on 16 vCPUs (AMD EPYC), summing to 2.4 min.", "Our DFT code, r²SCAN+rVV10 single point, 7 runs: from 8 s (6 atoms, 80 k-points) to 32 s (30 atoms, 3 k-points, cell with vacuum) on 4 vCPUs (AMD EPYC), summing to 2.1 min.", "Our DFT code, r²SCAN+rVV10 single point, 4 runs (10 k-points, cell with vacuum): from 19 s (30 atoms) to 31 s (48 atoms) on 16 vCPUs (AMD EPYC), summing to 1.7 min.", "Our DFT code, r²SCAN+rVV10 single point with band energies, 3 runs (cell with vacuum): from 14 s (18 atoms, 20 k-points, bands at 33 k-points) to 81 s (48 atoms, 10 k-points, bands at 21 k-points) on 16 vCPUs (AMD EPYC), summing to 2.5 min.", "Our DFT code, r²SCAN+rVV10 single point with band energies, 2 runs (6 atoms, bands at 1 k-point): 6 s (54 k-points) and 7 s (32 k-points) on 4 vCPUs (AMD EPYC).", "Our DFT code, HSE06 single point with band energies (6 atoms, 32 k-points, bands at 2 k-points): 20 s on 16 vCPUs (AMD EPYC).", "Our DFT code, HSE06 single point, 3 runs (cell with vacuum): from 63 s (12 atoms, 9 k-points) to 7.8 min (30 atoms, 3 k-points) on 16 vCPUs (AMD EPYC), summing to 16 min.", "Together these used 7.4 vCPU-hours.", "These runs were for 3 cuts of its faces together."]}}